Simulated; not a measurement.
{"formula": "Sc3Cu4Ge2Si2", "space_group": "Immm", "property": "electric field gradients and quadrupole couplings", "method": {"name": "r²SCAN", "program": "dft", "known_error": "In our tests on 74 crystals, 83 quadrupole couplings of various elements lay typically 10% from the measured ones, and within 25% four times in five, though small ones can be far off."}, "notes": ["The gradients are for atoms at rest. Vzz is the tensor's principal value of largest size. A coupling is the size of eQVzz/h, for the isotope's tabulated quadrupole moment Q (Stone, IAEA, INDC(NDS)-0833, 2021). A site's number counts its element's sites in the structure's order."], "caution": "Some of these results are doubtful; see the notes after them.", "structure": {"cell": {"a": 3.987, "b": 6.449, "c": 13.165}, "sites": [["Sc", "2a", 0, 0, 0], ["Sc", "4j", 0.5, 0, 0.3737], ["Cu", "8l", 0, 0.3065, 0.3335], ["Ge", "4i", 0, 0, 0.2174], ["Si", "4h", 0, 0.1853, 0.5]], "relaxed_in": "r²SCAN", "starting_structure": "a calculated one from the Open Quantum Materials Database"}, "values": {"sites": {"Sc1": {"Vzz_1e21_V_per_m2": 1.35, "asymmetry": 0.15, "isotope": "45Sc", "quadrupole_coupling_size_MHz": 7.21, "highest_NQR_line_MHz": 1.54}, "Sc2": {"Vzz_1e21_V_per_m2": 1.46, "asymmetry": 0.03, "isotope": "45Sc", "quadrupole_coupling_size_MHz": 7.77, "highest_NQR_line_MHz": 1.67}, "Cu": {"Vzz_1e21_V_per_m2": -1.84, "asymmetry": 0.53, "Vzz_axis": "at 41° to its shortest bond (to Si)", "isotope": "63Cu", "quadrupole_coupling_size_MHz": 9.81, "highest_NQR_line_MHz": 5.13}, "Ge": {"Vzz_1e21_V_per_m2": 6.94, "asymmetry": 0.27, "isotope": "73Ge", "quadrupole_coupling_size_MHz": 32.9, "highest_NQR_line_MHz": 5.45}, "Si": {"Vzz_1e21_V_per_m2": 2.01, "asymmetry": 0.39}}}, "ground_state": {"method": "r²SCAN", "program": "dft", "energy_above_hull_meV_per_atom": 31, "magnetic_order": "none"}, "notes_on_the_results": {"notes": ["By Löwdin's projections, Cu's d orbitals hold 9.70 electrons, and dxy + dx²−y² − (dxz + dyz)/2 − dz² is +0.02, with z along the axis of Vzz. These counts move charge from anions to cations, so they compare only between sites with like neighbours, and to about 0.03 electron. A positive imbalance makes Vzz more positive, but uneven p orbitals, which aren't counted, often outweigh it.", "At Sc1, Sc2, Ge and Si, a coarser mesh of k-points may change the gradient by up to a quarter, or by 0.04 × 10²¹ V/m² where it is small.", "The remaining notes are on the crystal's structure and ground state.", "The crystal lies 31 meV per atom above another structure of this formula, one from OQMD in space group Immm too but with its atoms arranged differently."]}, "run_times": {"this_property": ["r²SCAN single point with electric field gradients (11 atoms, 1,080 k-points): 22 s on 16 vCPUs (Intel Xeon).", "r²SCAN single point with electric field gradients (11 atoms, 540 k-points): 51 s on 4 vCPUs (Intel Xeon).", "r²SCAN single point (11 atoms, 540 k-points): 1.7 min on 4 vCPUs (Intel Xeon).", "Together these used 16 vCPU-minutes."]}}